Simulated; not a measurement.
{"formula": "Rh2IrPt6", "space_group": "P-1", "property": "magnetic ground state among collinear orders", "method": {"name": "r²SCAN", "program": "dft", "known_error": "On metals with no moment on V to Ni or in an f shell in our tests, it told rightly whether a magnet has a net moment or is an antiferromagnet in 4 of 7, gave moments to 7 of 18 that have no magnetic order, and made weak magnets' moments several times too large. Its competing phases and elements may have used any of our builds. Put on one zero, their energies agreed within 0.13 meV per atom in nine of ten, but about one magnetic run in fifty ended in another state."}, "notes": ["The moments are spins alone, and a site's is that within a sphere whose radius is about 0.4 of its atom's shortest bond.", "A label such as Pt1 counts that element's sites, in the structure's order.", "The values with spin–orbit coupling rest on a further run, with no atom moved and the spins started along c. All the others leave it out.", "The polarisation is averaged over about 0.1 eV.", "The magnetic orders were compared without spin–orbit coupling, which is strong on Rh, and can change which is lowest.", "r²SCAN can give a metal moments that are too large, or that the real one lacks, and can choose the wrong order."], "caution": "Some of these results are doubtful; see the notes after them.", "structure": {"cell": {"a": 4.787, "b": 4.783, "c": 6.172, "alpha": 75.05, "beta": 82.6, "gamma": 80.37}, "sites": [["Rh", "2i", 0.3323, 0.6668, 0.3335], ["Ir", "1a", 0, 0, 0], ["Pt", "2i", 0.1106, 0.5545, 0.7776], ["Pt", "2i", 0.221, 0.1133, 0.5588], ["Pt", "2i", 0.4454, 0.2187, 0.1109]], "relaxed_in": "r²SCAN", "starting_structure": "a calculated one from the Alexandria database"}, "values": {"magnetic_order": "ferromagnetic", "kind_of_order_is_decided_in_this_method": true, "net_moment_μB_per_formula_unit": 4.34, "magnetisation_T": 0.38, "site_moments_μB": {"Rh": 0.94, "Ir": 0.56, "Pt1": 0.33, "Pt2": 0.35, "Pt3": 0.33}, "spin_polarisation_at_fermi_level_percent": 5, "with_spin_orbit": {"sizes_of_spin_moments_μB": {"Rh": 0.78, "Ir": 0.43, "Pt": 0.27}, "net_spin_moment_μB_per_formula_unit": 3.49}, "without_it_on_the_same_k_points": {"sizes_of_spin_moments_μB": {"Rh": 0.93, "Ir": 0.55, "Pt": 0.34}, "net_spin_moment_μB_per_formula_unit": 4.33}, "list_of_orders": [{"order": "parallel spins", "energy_meV_per_magnetic_atom": 0}, {"order": "spins opposed in half of the Rh–Rh pairs at 3.90 Å and 1/4 of the Ir–Rh pairs at 4.78 Å (0.7 μB on Rh, 0.4 μB on Ir and 0.2 μB on only half of the Pt)", "energy_meV_per_magnetic_atom": 14.1}, {"order": "spins opposed in none of the Rh–Rh pairs at 3.90 Å and 3/4 of the Ir–Rh pairs at 4.78 Å (0.6 μB on Rh, 0.2 μB on Ir and 0.1 μB on Pt)", "energy_meV_per_magnetic_atom": 19.0}]}, "ground_state": {"method": "r²SCAN", "program": "dft", "energy_above_hull_meV_per_atom": 34}, "notes_on_the_results": {"notes": ["By their coarse meshes of k-points, the list's energies can be several meV off.", "This is the lowest state found from 38 collinear starts. The list's distances and energies, per Rh or Ir atom, are from rougher runs with fewer k-points, on the structure relaxed from parallel spins. With the two compared states relaxed and with the full k-points, the best other state lies 9.9 meV per Rh or Ir atom higher. The list leaves out the state without moments, which lies at +25."]}}